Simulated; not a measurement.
{"material": "amorphous Zr₆₆Si₁₅Al₁₀Ti₉ oxide", "nominal_atomic_percent": {"Al": 3.39, "O": 66.1, "Si": 5.08, "Ti": 3.05, "Zr": 22.37}, "how_its_cells_were_made": "The learned potential PET-MAD-S 1.6 cooled 6 melts of about 101 atoms (starting temperature 3300 to 4100 K) at 73 to 90 K/ps, with its pressure corrected to DFT's, to 45% of their starting temperature, and then to 300 K in a few ps. VASP, in r²SCAN+rVV10 without spin, then relaxed each glass's atoms and volume at 0 K. Springs kept the hot anions from pairing. So fast a quench leaves more disorder than a real glass has, and the composition may really crystallise or unmix.", "cell": "Number 6 of 6. One cell's values scatter about the glass's.", "atoms_in_the_cell": {"Al": 2, "O": 67, "Si": 5, "Ti": 4, "Zr": 23}, "structure": {"method": "A learned potential's quench, last relaxed in r²SCAN+rVV10 by our DFT code.", "cubic_cell_side_angstrom": 10.569, "positions_angstrom": {"Al": [[5.98, 9.82, 8.07], [6.94, 2.57, 2.05]], "O": [[5.87, 10.45, 0.8], [4.29, 8.32, 1.0], [2.78, 0.23, 1.2], [9.03, 3.99, 6.78], [6.73, 2.44, 5.53], [9.05, 1.86, 4.37], [7.59, 4.81, 9.05], [1.96, 8.21, 7.35], [7.27, 3.87, 3.12], [2.3, 8.54, 4.53], [2.67, 9.55, 9.47], [5.71, 5.47, 5.68], [8.27, 2.4, 9.36], [1.39, 8.43, 1.46], [3.74, 3.58, 1.26], [7.41, 8.38, 1.57], [8.11, 10.08, 3.7], [0.46, 1.23, 1.4], [2.37, 3.81, 5.23], [8.17, 1.4, 1.55], [2.23, 0.05, 6.0], [10.54, 8.53, 9.69], [4.36, 9.22, 3.3], [8.63, 0.87, 7.31], [0.85, 5.61, 7.61], [2.74, 4.05, 9.35], [1.04, 2.3, 6.93], [7.96, 5.78, 4.51], [3.91, 1.42, 9.86], [1.31, 1.38, 9.54], [8.1, 7.07, 10.01], [2.03, 2.57, 2.97], [1.54, 6.16, 3.46], [5.85, 6.0, 1.39], [4.42, 7.76, 6.35], [3.74, 1.28, 4.66], [5.1, 8.78, 9.26], [2.7, 6.89, 9.38], [6.53, 3.14, 0.45], [10.12, 7.32, 4.77], [5.19, 6.29, 9.18], [4.02, 6.31, 4.07], [0.41, 10.33, 7.61], [1.07, 3.99, 0.99], [5.36, 3.57, 8.66], [7.62, 6.43, 7.1], [8.97, 4.22, 0.62], [6.03, 1.0, 8.55], [7.41, 9.52, 9.3], [10.43, 3.77, 9.11], [3.64, 2.13, 7.45], [5.87, 10.53, 4.95], [9.88, 7.52, 7.56], [10.53, 6.06, 10.09], [3.09, 5.98, 1.59], [5.9, 1.43, 2.87], [7.12, 9.22, 6.83], [10.28, 4.56, 4.17], [9.25, 9.4, 5.86], [9.72, 6.43, 2.32], [9.73, 9.58, 1.49], [4.26, 9.98, 7.37], [0.53, 0.19, 4.24], [3.63, 5.48, 6.96], [6.55, 7.78, 4.04], [9.53, 0.29, 9.71], [4.75, 3.89, 3.72]], "Si": [[10.49, 4.49, 0.03], [4.78, 2.08, 8.63], [4.28, 6.27, 5.68], [10.51, 6.11, 3.71], [7.79, 3.7, 10.2]], "Ti": [[3.64, 8.02, 8.25], [5.29, 2.24, 4.38], [0.98, 7.22, 8.66], [4.1, 9.97, 0.25]], "Zr": [[0.85, 10.08, 0.31], [9.42, 7.67, 0.85], [9.7, 0.6, 2.77], [7.53, 0.71, 10.27], [3.96, 9.73, 5.25], [3.88, 5.18, 10.56], [2.41, 0.47, 8.01], [8.03, 7.64, 5.43], [2.28, 2.28, 0.72], [6.18, 5.67, 3.42], [2.15, 4.05, 7.38], [2.79, 4.46, 3.11], [9.28, 5.54, 7.99], [6.01, 5.22, 7.73], [7.76, 0.5, 5.51], [0.71, 9.17, 5.65], [9.13, 9.42, 8.09], [10.07, 1.84, 8.35], [2.83, 7.8, 2.61], [6.3, 9.66, 2.86], [1.8, 1.86, 4.86], [6.3, 7.59, 0.1], [8.57, 3.8, 4.83]]}}, "density": {"method": "The volume that VASP's r²SCAN+rVV10 gave after the learned potential's quench.", "known_error": "It was 4% from the measured density (root mean square) in 45 oxide glasses and dense films.", "g_per_cm3": 5.0}, "thermal_conductivity": {"method": "Calculated by the harmonic theory of Allen and Feldman, in r²SCAN+rVV10 without spin, by our plane-wave PAW DFT code. That relaxed the cell's atoms again at its volume, to 0.003 eV/Å, and found its force constants by perturbation theory, at 500 eV and Γ. They were interpolated to 4×4×4 wavevectors, with the long-ranged forces of the Born charges. A mode's diffusivity sums its couplings to the others by the heat flux, and we gave that sum's delta function a Gaussian's standard deviation of 1.2 meV, which is four spacings of the lower half of the modes. The modes have Bose–Einstein statistics, and the structure is frozen at every temperature. Anharmonicity, the long free paths of sound waves, any electrons' heat and a film's interfaces are left out.", "known_error": "It usually reads low, and it failed its check on films. For about 55 bulk oxide glasses at room temperature, it gave a median 0.8 of the measured value, and 0.65 to 1.1 for eight in ten. About a quarter of those were measured as diffusivities, which we multiplied by our own heat capacities. For 19 oxide and nitride films the median was 0.8 too, but that range was 0.5 to 1.6, and it predicted the changes between one laboratory's films no better than assuming none. In–Zn and In–Ga–Zn oxides read 0.45 to 0.75, and no oxide of Hf or Zr could be checked. Other temperatures are nearly unchecked, and the cold values can be much lower still, as Si₃N₄'s was at 100 K.", "at_300_k_w_per_m_k": 1.05, "along_x_y_and_z_at_300_k_w_per_m_k": [1.07, 1.05, 1.03], "by_temperature_w_per_m_k": {"100 K": 0.498, "150 K": 0.714, "200 K": 0.868, "250 K": 0.976, "300 K": 1.05, "400 K": 1.15, "500 K": 1.2, "600 K": 1.23}}, "dielectric_response": {"method": "Perturbation theory in r²SCAN+rVV10 by our DFT code, on a shifted 2×2×2 mesh, with the ions' part from the harmonic modes at Γ. One soft mode can dominate that part in a cell.", "known_error": "These weren't themselves checked against measurements. In 356 oxide cells both constants were a median 2% above those of a method in VASP, whose static constant erred by about 25% against measured oxides. That one was 1.6 to 1.8 times too high for five of nine films with much La or Zr, and only 0.4 to 0.6 of the four highest measured constants, those of Nb₂O₅, SrTa₂O₆, LaLuO₃ and a bismuth borate.", "electronic_dielectric_constant": 4.54, "static_dielectric_constant": 21.6, "mean_born_charges_e": {"Al": 2.98, "O": -2.42, "Si": 3.57, "Ti": 4.64, "Zr": 5.2}}, "run_times": ["r²SCAN+rVV10 relaxation, perturbation theory with a field and Allen–Feldman sums in our DFT code (101 atoms): 544 s on 16 vCPUs (AMD EPYC)."]}